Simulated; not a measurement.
{"formula": "Rb2PdCl2F4", "space_group": "I4/mmm", "property": "relaxed structure and formation energy", "method": {"name": "r²SCAN", "program": "dft", "known_error": "On oxides and halides in our tests, it missed measured formation enthalpies by 0.07 eV per atom and volumes by 1% on average. Its competing phases and elements may have used any of our builds. Put on one zero, their energies agreed within 0.13 meV per atom in nine of ten, but about one magnetic run in fifty ended in another state."}, "notes": ["The hull is built from a list of measured and predicted phases of these elements, in the same method. Most of those were relaxed by a learned potential and then loosely by DFT, which in a few left the potential's cell as it was.", "In our tests the cohesive energies of 22 transition metals missed by 0.4 eV per atom on average, and a compound carries its elements' errors in proportion.", "The formation energy is relative to bcc Rb, fcc Pd (ferromagnetic in r²SCAN, unlike the real metal; the moments lower that metal by about 10 meV per Pd atom), Cl₂ molecules and F₂ molecules.", "Our list of phases has no other structure of this formula, so none was compared.", "In our tests on compounds of Rh, Ir, Pd, Pt or Au with oxygen or a halogen, the gap in r²SCAN was typically 30 to 50% narrower than HSE06's, which may itself be too wide."], "structure": {"cell": {"a": 6.701, "c": 8.105}, "sites": [["Rb", "4d", 0, 0.5, 0.25], ["Pd", "2a", 0, 0, 0], ["Cl", "4e", 0, 0, 0.2846], ["F", "8h", 0.2037, 0.2037, 0]], "relaxed_in": "r²SCAN", "before_relaxation": {"source": "a calculated one, made by putting other elements into a structure from the Materials Project or the Crystallography Open Database and relaxing it with the learned potential PET-OMat", "space_group": "I4/mmm", "cell": {"a": 6.832, "c": 8.471}, "sites": [["Rb", "4d", 0, 0.5, 0.25], ["Pd", "2a", 0, 0, 0], ["Cl", "4e", 0, 0, 0.2741], ["F", "8h", 0.2024, 0.2024, 0]]}}, "values": {"formation_energy_eV_per_atom": -2.011, "energy_above_hull_meV_per_atom": 26, "cohesive_energy_eV_per_atom": 3.31, "band_gap_eV": 1.72, "gap_is_direct": true, "least_direct_gap_eV": 1.72, "density_g_per_cm3": 3.87, "volume_Å3_per_atom": 20.22, "magnetic_order": "none", "dimensions_of_bonding": 3, "is_polar": false, "nearest_neighbours_Å": {"Pd–F": 1.93, "Pd–Cl": 2.31, "Rb–F": 3.15}, "neighbours": {"Rb": "8 F at 3.15 Å and 4 Cl at 3.36 Å [distorted RbF₈Cl₄ cuboctahedron]", "Pd": "4 F at 1.93 Å and 2 Cl at 2.31 Å [PdF₄Cl₂ octahedron]", "Cl": "1 Pd at 2.31 Å and 4 Rb at 3.36 Å", "F": "1 Pd at 1.93 Å and 4 Rb at 3.15 Å"}, "shortest_distances_of_other_pairs_Å": {"Rb–Pd": 3.92}, "lowest_mixture_of_other_formulas": [{"formula": "Rb2PdF6", "space_group": "P-3m1", "share_of_atoms": 0.667, "formation_energy_eV_per_atom": -2.342, "structure_is_by_analogy": true}, {"formula": "Rb2PdCl6", "space_group": "Fm-3m", "share_of_atoms": 0.333, "formation_energy_eV_per_atom": -1.428, "structure_is_from": "the Materials Project"}], "energy_above_that_mixture_meV_per_atom": 26}, "notes_on_the_results": {"notes": ["DFT reaches this structure both by itself and after a learned potential has taken the relaxation's first steps. No distortion of lower symmetry was looked for, except any that an order of spins or orbitals brings, so the crystal may be unstable against one.", "No moments survive from a start with parallel spins.", "The band gap is direct, at the zone-boundary point k = (0, 0, 1). Here k is in the reciprocal axes of the conventional cell."]}, "run_times": {"relaxation_and_ground_state": ["The learned potential PET-MAD, first guess at the structure, which DFT may not use (9 atoms): 16 s on 4 vCPUs (AMD EPYC).", "r²SCAN single point, 3 runs (9 atoms): from 12 s (75 k-points, spin-polarised) to 15 s (192 k-points) on 4 vCPUs (Intel Xeon), summing to 39 s.", "r²SCAN relaxation, 2 runs (9 atoms, 6 steps): 11 s (3×3×3 k-mesh) and 14 s (75 k-points) on 4 vCPUs (Intel Xeon).", "r²SCAN single point with band energies, 3 runs (9 atoms, 75 k-points): from 7 s (bands at 12 k-points) to 14 s (bands at 59 k-points) on 4 vCPUs (Intel Xeon), summing to 28 s.", "Together these used 7.2 vCPU-minutes."]}}